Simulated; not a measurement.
{"series": "OBO*, on the clean faces of conductors", "what_changes": "the face", "about": "These values are gathered from the members' own records, and the series may have further members that aren't given here. A pair of members is compared in the methods that have both. The methods disagree on it if two put it in opposite orders, each by more than any stated margin, and it's otherwise too close to tell if one is within that margin. Signs are counted likewise. A percentage is null where the mean size is within the margin. Agreement between methods doesn't show that they're right.", "quantities": [{"quantity": "the energy of 2 H2O(g) + BH3(g) → OBO* + 3.5 H2(g), in eV", "methods_and_checks": ["Plane-wave PAW DFT. rev-vdW-DF2 made the structures and vibrations, from starts that learned potentials proposed, and r²SCAN+rVV10, optB88-vdW and RPBE are single points on those structures. optB88-vdW is close kin to rev-vdW-DF2, so their agreement shows little, and RPBE has no dispersion, so it binds large fragments too weakly. A star marks what is adsorbed. Each fragment is alone in its cell on a clean face, where a film that grows is crowded and rough. Energies are electronic, with no zero-point energy unless they say so. Against 9 binding energies of H, O and small molecules on Ru, Rh and Ir, derived from measurements, the mean absolute error was 0.33 eV (29% of the mean size) in rev-vdW-DF2, 0.49 (43%) in r²SCAN+rVV10, 0.33 (29%) in optB88-vdW and 0.29 (25%) in RPBE. In rev-vdW-DF2, all of them were too strong. RPBE's error is mostly that of NH₃ and two alkanes, which it binds too weakly or not at all. In rev-vdW-DF2, 7 differences between them of over 0.2 eV (0.61 on average) were 25% off, and 100% had the right sign. So rev-vdW-DF2 missed our pass mark (0.2 eV and 25%, with differences under 50% off and 85% right in sign). Trends between faces are barely tested. No measured case had a halogen, a precursor or a large ligand, or was on Mo or a compound. No measured case had B, Si, P, a bare cluster or a C–C scission, and the error in an energy of formation grows with each atom."], "members": [{"member": "Ir(111)", "rev-vdW-DF2": -2.23, "r²SCAN+rVV10": -2.38, "optB88-vdW": -2.32, "RPBE": -1.38}, {"member": "Ir(211)", "rev-vdW-DF2": -3.07, "r²SCAN+rVV10": -3.22, "optB88-vdW": -3.14, "RPBE": -2.38}, {"member": "Mo(110)", "rev-vdW-DF2": -3.83, "r²SCAN+rVV10": -3.95, "optB88-vdW": -3.89, "RPBE": -2.86}, {"member": "Mo(321)", "rev-vdW-DF2": -4.89, "r²SCAN+rVV10": -5.06, "optB88-vdW": -4.92, "RPBE": -3.9}, {"member": "Rh(111)", "rev-vdW-DF2": -2.39, "r²SCAN+rVV10": -2.54, "optB88-vdW": -2.51, "RPBE": -1.56}, {"member": "Rh(211)", "rev-vdW-DF2": -3.11, "r²SCAN+rVV10": -3.32, "optB88-vdW": -3.13, "RPBE": -2.07}, {"member": "Ru(0001)", "rev-vdW-DF2": -2.87, "r²SCAN+rVV10": -2.99, "optB88-vdW": -2.97, "RPBE": -2.03}, {"member": "Ru(10-15)", "rev-vdW-DF2": -3.67, "r²SCAN+rVV10": -3.82, "optB88-vdW": -3.68, "RPBE": -2.65}], "agreement": {"margin": 0.05, "all methods but RPBE": {"on_each_member's_sign": {"agree": 8, "disagree": 0}, "on_each_pair's_order": {"agree": 27, "disagree": 0, "too_close_to_tell": 1}}, "all methods": {"on_each_member's_sign": {"agree": 8, "disagree": 0}, "on_each_pair's_order": {"agree": 26, "disagree": 1, "too_close_to_tell": 1}}, "r²SCAN+rVV10 against rev-vdW-DF2": {"on_each_member's_sign": {"agree": 8, "disagree": 0}, "on_each_pair's_order": {"agree": 27, "disagree": 0, "too_close_to_tell": 1}, "mean_difference": -0.153, "mean_absolute_difference_as_percent_of_the_mean_size": 4.7, "mean_absolute_difference_in_changes_between_members_as_percent_of_their_mean_size": 3.1}, "optB88-vdW against rev-vdW-DF2": {"on_each_member's_sign": {"agree": 8, "disagree": 0}, "on_each_pair's_order": {"agree": 27, "disagree": 0, "too_close_to_tell": 1}, "mean_difference": -0.0625, "mean_absolute_difference_as_percent_of_the_mean_size": 1.9, "mean_absolute_difference_in_changes_between_members_as_percent_of_their_mean_size": 4.8}, "RPBE against rev-vdW-DF2": {"on_each_member's_sign": {"agree": 8, "disagree": 0}, "on_each_pair's_order": {"agree": 26, "disagree": 0, "too_close_to_tell": 2}, "mean_difference": 0.904, "mean_absolute_difference_as_percent_of_the_mean_size": 27.7, "mean_absolute_difference_in_changes_between_members_as_percent_of_their_mean_size": 14.0}}}]}